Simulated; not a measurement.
{"formula": "Na2CuZnF6", "space_group": "P2_1/c", "property": "refractive index and optical absorption", "method": {"name": "r²SCAN by independent particles, moved to HSE06's gap, without excitons, local fields, phonons or spin–orbit coupling", "program": "dft", "known_error": "We have no test on magnets, and in our tests on 54 other crystals with direct gaps over 1.2 eV, it missed the refractive index measured below the gap by 3% on average."}, "notes": ["The onsets share the error of HSE06's gap. In our tests on 44 magnetic insulators of 3d metals, HSE06 missed the measured gap, mostly an edge of absorption, by 0.7 eV on average, and was usually too wide.", "The remaining notes are on the crystal's structure and ground state.", "r²SCAN can choose the wrong magnetic order, or give one to a crystal that really has none."], "caution": "Some of these results are doubtful; see the notes after them.", "structure": {"cell": {"a": 5.367, "b": 5.701, "c": 9.198, "beta": 124.67}, "sites": [["Na", "4e", 0.2741, 0.0693, 0.7552], ["Cu", "2a", 0, 0, 0], ["Zn", "2d", 0.5, 0, 0.5], ["F", "4e", 0.1311, 0.036, 0.24], ["F", "4e", 0.2684, 0.6807, 0.0619], ["F", "4e", 0.3483, 0.1905, 0.0484]], "relaxed_in": "r²SCAN", "starting_structure": "a calculated one from the Alexandria database"}, "values": {"refractive_index_at_long_wavelengths": 1.45, "electronic_permittivity": 2.11, "refractive_index_at_589_nm": 1.46, "refractive_index_at_589_nm_by_polarisation": {"along b": 1.45, "at 24° from a": 1.46, "at 10° from c": 1.48}, "birefringence_at_long_wavelengths": 0.024, "birefringence_at_589_nm": 0.026, "abbe_number": 53, "onset_of_direct_absorption_at_1_per_μm_eV": 4.22, "onset_above_band_gap_eV": 0.11, "onset_of_direct_absorption_at_10_per_μm_eV": 4.48, "direct_absorption_at_589_nm_per_μm": 0, "efficiency_of_an_ideal_solar_cell_0.5_μm_thick_by_direct_absorption_percent": 0.0}, "ground_state": {"method": "r²SCAN", "program": "dft", "energy_above_hull_meV_per_atom": 14, "magnetic_order": "ferromagnetic", "kind_of_order_is_decided_in_this_method": false}, "notes_on_the_results": {"notes": ["Every transition is moved up by 3.19 eV, which makes the least direct gap 4.10 eV, as in HSE06. That is also its band gap.", "The transition across r²SCAN's least direct gap, at Γ, is forbidden or nearly so: its Kane energy 2|p|²/m is under 0.01 eV. No transition at that point up to 3.0 eV higher has a mean Kane energy of 1 eV.", "The polarisations' onsets lie close together: their spread, from where one reaches 1 per μm to where all do, is 0.01 eV.", "Up to 11 eV, the mean ε₂, smoothed by 0.1 eV, has peaks of 0.58 at 4.5 eV, 0.70 at 6.5 eV, 0.79 at 7.1 eV and 0.57 at 8.3 eV.", "The shift exceeds the gap that it corrects, so the strength of the absorption near the edge is uncertain. Where that absorption is strong, the index is uncertain too, even at long wavelengths. In a magnet one shift for all transitions is crude, and those within an ion's own shell, which colour many such crystals, are missing.", "The remaining notes are on the crystal's structure and ground state.", "The magnetic order is undecided, since the lowest states are too close to rank with confidence.", "The gap depends on the order: in r²SCAN and on the same k-points, another state, with opposed spins and no net moment, has a gap that is 0.07 eV wider.", "Without a U, the gap in r²SCAN of a compound with moments on an open d shell can be several times too narrow."]}, "run_times": {"this_property": ["HSE06 single point with band energies (20 atoms, 36 k-points, bands at 6 k-points, spin-polarised): 67 s on 16 vCPUs (Intel Xeon).", "r²SCAN single point with independent-particle optics (20 atoms, 200 k-points, 100-point k-mesh for the optics, 146 bands, k·p interpolation between the k-points, spin-polarised): 60 s on 16 vCPUs (Intel Xeon).", "r²SCAN single point with independent-particle optics (20 atoms, 200 k-points, 1 k-point for the optics, 26 empty bands, spin-polarised): 68 s on 16 vCPUs (Intel Xeon).", "Together these used 52 vCPU-minutes."]}}